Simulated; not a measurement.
{"formula": "TiNi15Al4", "space_group": "P4/mmm", "property": "magnetic ground state among collinear orders", "method": {"name": "r²SCAN", "program": "dft", "known_error": "On metals of V to Ni other than oxides and halides in our tests, it told rightly whether a magnet has a net moment or is an antiferromagnet in 82 of 96, made strong magnets' net moments 14% too large on average, and gave moments to 13 of 22 that have no magnetic order. Its competing phases and elements may have used any of our builds. Put on one zero, their energies agreed within 0.13 meV per atom in nine of ten, but about one magnetic run in fifty ended in another state."}, "notes": ["The moments are spins alone, and a site's is that within a sphere whose radius is about 0.4 of its atom's shortest bond.", "A label such as Ni1 counts that element's sites, in the structure's order.", "Moments that are too large can reverse the polarisation's sign, as they do in iron.", "In our tests r²SCAN made most magnetic metals' net moments too large, a few by over half. A weak moment can be several times too large, and even a large one may not be real."], "caution": "Some of these results are doubtful; see the notes after them.", "values": {"magnetic_order": "ferromagnetic", "kind_of_order_is_decided_in_this_method": false, "net_moment_μB_per_formula_unit": 3.44, "magnetisation_T": 0.18, "site_moments_μB": {"Ti": -0.1, "Ni1": 0.08, "Ni2": 0.36, "Ni3": 0.31, "Ni4": 0.37, "Ni5": 0.19, "Ni6": 0.35, "Al2": -0.03}, "spin_polarisation_at_fermi_level_percent": -69, "list_of_orders": [{"order": "parallel spins", "energy_meV_per_magnetic_atom": 0}, {"order": "spins opposed in none of the Ni4–Ni4 pairs at 3.52 Å and all of the Ni5–Ni5 pairs at 3.59 Å", "energy_meV_per_magnetic_atom": 0.8}, {"order": "spins opposed in all of the Ni4–Ni4 pairs at 3.52 Å and all of the Ni5–Ni5 pairs at 3.59 Å (0.3 μB on only 6/7 of the Ni)", "energy_meV_per_magnetic_atom": 6.3}]}, "structure": {"cell": {"a": 3.54, "c": 17.615}, "sites": [["Ti", "1a", 0, 0, 0], ["Ni", "1c", 0.5, 0.5, 0], ["Ni", "2e", 0, 0.5, 0.5], ["Ni", "2h", 0.5, 0.5, 0.2013], ["Ni", "2h", 0.5, 0.5, 0.4001], ["Ni", "4i", 0, 0.5, 0.1018], ["Ni", "4i", 0, 0.5, 0.3007], ["Al", "2g", 0, 0, 0.2019], ["Al", "2g", 0, 0, 0.4004]], "relaxed_in": "r²SCAN", "starting_structure": "a calculated one from the Materials Project"}, "ground_state": {"method": "r²SCAN", "program": "dft", "energy_above_hull_meV_per_atom": 0}, "notes_on_the_results": {"notes": ["By their coarse meshes of k-points, the list's energies can be several meV off.", "The polarisation is averaged over about 0.1 eV, and is negative since it favours the minority spin.", "The magnetic order is undecided, since the lowest states are too close to rank with confidence. One of them has opposed spins and no net moment, and the values are for another. DFT often gives a metal weak moments that the real one lacks, so this one's may not be real.", "This is the lowest state found from 40 collinear starts. The list's distances and energies, per magnetic atom, are from rougher runs with fewer k-points, on the structure relaxed from parallel spins. With the full k-points, and relaxed only where that promised a gain, the best other state lies 1.0 meV per magnetic atom higher. The list leaves out the state without moments, which lies at +19.5. The atoms that count as magnetic here are 93% of the Ni."]}}